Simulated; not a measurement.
{"formula": "Cu2BeSiTe4", "space_group": "I-42m", "property": "point defect", "of": {"defect": "Li on Be's site"}, "method": {"name": "r²SCAN+rVV10 supercell at one k-point, searched from several starting structures in PBEsol, corrected for its size, and set against HSE06's band edges", "program": "VASP 6.6.1, with our DFT code for the band edges and the permittivity, and pydefect 0.10.1 for the correction", "known_error": "Twenty-four acceptors' levels were 0.26 eV from measured ones on average, and mostly too deep; formation energies were 0.5 eV off for Schottky and Frenkel pairs, nearly all in halides, and a like calculation of neutral oxygen vacancies was 0.8 eV off."}, "notes": ["Charges from +1 to −1 were calculated, in a supercell of 48 atoms whose images lie 10.9 Å apart. There, at one mean-value k-point, away from Γ, VASP relaxed seven defect structures with PBEsol, and then, with r²SCAN+rVV10, the best at each charge that the defect held. A relaxation stops, often at its first step in the second functional, once it is predicted to gain under 4 meV more in the first or 8 meV in the second, and that gain is counted. One that runs out of steps may have up to 50 meV left. The size correction (after Kumagai and Oba) uses a static permittivity of 11.9 to 12.0 by axis.", "Only the nearest neighbours are listed, so longer bonds may be left out.", "The remaining notes are on the crystal's structure and ground state.", "The ground state's two gaps alone don't show whether spin–orbit coupling has inverted the bands.", "r²SCAN+rVV10 puts Cu's and Ag's filled d levels too high, so such a compound's gap is typically 0.6 to 1.1 eV too narrow, and can close.", "With spin–orbit coupling a gap in r²SCAN+rVV10 is usually too narrow, unless the bands are inverted, so it needn't be nearer the real one than the gap without."], "caution": "Some of these results are doubtful; see the notes after them.", "structure": {"cell": {"a": 5.786, "c": 11.838}, "sites": [["Cu", "4d", 0, 0.5, 0.25], ["Be", "2a", 0, 0, 0], ["Si", "2b", 0, 0, 0.5], ["Te", "8i", 0.244, 0.244, 0.1245]], "relaxed_in": "r²SCAN+rVV10", "starting_structure": "a calculated one, made by putting other elements into a structure from the Materials Project or the Crystallography Open Database and relaxing it with the learned potential PET-OMat"}, "values": {"host_band_gap_eV": 0.82, "stable_charges": [0, -1], "transition_levels": [{"charges": "0/-1", "above_valence_band_eV": 0.04, "below_conduction_band_eV": 0.78, "kind": "shallow acceptor"}], "formation_energy_with_fermi_level_at_valence_band_top_eV": {"0": 0.3, "-1": 0.33}, "formation_energy_with_fermi_level_in_mid_gap_eV": -0.08, "growth_for_these_energies": {"favours_the_defect": "most", "chemical_potentials_from_elements_at_0_K_eV": {"Li": -1.77, "Be": -0.78}, "in_equilibrium_with": ["the phases into which the crystal would decompose, in its place", "solid BeTe from the Materials Project", "solid Cu₄Si from our own calculations", "solid Si₂Te₃ from our own calculations", "solid Cu₃SiTe₄ from Alexandria", "solid LiSiTe₂ (structure by analogy)"]}}, "ground_state": {"method": "r²SCAN+rVV10", "program": "our DFT code", "energy_above_hull_meV_per_atom": 33, "magnetic_order": "none"}, "notes_on_the_results": {"notes": ["Aligned by the mean electrostatic potential, HSE06's valence-band top lies 0.42 eV below r²SCAN+rVV10's, and its conduction-band bottom 0.08 eV above r²SCAN+rVV10's, whose gap is 0.31 eV with the supercell's settings. These values leave out spin–orbit coupling, which narrows the ground state's gap by 0.16 eV. Unless it is said below, a deep level stays put while those edges move, so its depth changes by that edge's shift.", "The level (0/−1) is shallow: no deeper state of its hole was found by a search that began in PBEsol, and a hydrogen-like model with a calculated band mass of 0.37 free-electron masses binds it by roughly 0.035 eV.", "At a charge of −1, it has 4 Te at 2.66 Å, where Be had 4 Te at 2.48 Å.", "These energies put the crystal 33 meV per atom above its competing phases of other formulas, so it is taken as level with them, which narrows the chemical potentials' range or fixes them.", "With the Fermi level less than 0.48 eV below the conduction-band bottom its energy is below zero, so it would form until it had pushed the Fermi level back."]}, "run_times": {"this_property": ["Our DFT code, r²SCAN single point, 2 runs (8 atoms): 6 s (75 k-points) and 17 s (200 k-points) on 4 vCPUs.", "Our DFT code, r²SCAN single point with band energies, 3 runs (8 atoms): from 8 s (5×5×5 k-mesh, bands at 4 k-points) to 18 s (147 k-points, bands at 71 k-points) on 4 vCPUs, summing to 35 s.", "Our DFT code, HSE06 single point with band energies (8 atoms, 75 k-points, bands at 3 k-points): 89 s on 16 vCPUs (AMD EPYC).", "Our DFT code, HSE06 single point (8 atoms, 75 k-points): 22 s on 16 vCPUs (AMD EPYC).", "Our DFT code, r²SCAN DFPT Γ-point phonons, permittivity and Born charges with their ground state (8 atoms, 200 k-points, further k-points of its own for the field's response): 2.7 min on 4 vCPUs (AMD EPYC 9R45).", "pydefect, finite-size charge corrections, 6 runs: 2 to 3 s each on 4 vCPUs, summing to 14 s.", "Its runs, timed or not, include those on the perfect crystal, and any on an element, but not those behind its hull of competing phases."]}}